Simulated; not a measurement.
{"formula": "BaTe4O9", "space_group": "C2/c", "property": "relaxed structure and ground state", "method": {"name": "LDA", "program": "dft", "in_general": "The crystal is relaxed with density functional theory in a plane-wave PAW code, using LDA, the local density approximation, with spin. DFT starts from a learned potential's guess (PET-MAD or PET-OMat) where that lies near the starting structure, and from the starting structure too where the guess goes far. A few collinear magnetic orders are tried wherever a moment survives, and the relaxation keeps the starting symmetry unless such an order lowers it. All this is at 0 K, for perfectly ordered crystals, without zero-point energy, spin–orbit coupling, a Hubbard U or long-range dispersion forces.", "caveats": ["Its PAW files were made for PBE, and in tests two programs' LDA formation energies typically differed by 0.01 eV per atom, and by 0.02 in oxides."]}, "structure": {"cell": {"a": 19.069, "b": 4.383, "c": 22.848, "beta": 112.46}, "sites": [["Ba", "8f", 0.2106, 0.199, 0.1606], ["Te", "8f", 0.0351, 0.341, 0.6505], ["Te", "8f", 0.0873, 0.3457, 0.5132], ["Te", "8f", 0.1094, 0.1566, 0.2804], ["Te", "8f", 0.1976, -0.0021, 0.4504], ["O", "8f", 0.0068, 0.484, 0.0557], ["O", "8f", 0.0562, 0.2453, 0.1803], ["O", "8f", 0.0879, 0.2515, 0.746], ["O", "8f", 0.1123, 0.2596, 0.4341], ["O", "8f", 0.1256, 0.284, 0.6395], ["O", "8f", 0.1384, 0.2876, 0.0314], ["O", "8f", 0.1659, 0.0941, 0.8604], ["O", "8f", 0.2027, 0.2182, 0.2753], ["O", "8f", 0.2349, 0.1834, 0.5514]], "relaxed_in": "LDA", "starting_structure": "a measured one from the Crystallography Open Database", "before_relaxation": {"space_group": "C2/c", "cell": {"a": 19.535, "b": 4.51, "c": 23.302, "beta": 112.96}, "sites": [["Ba", "8f", 0.2089, 0.2107, 0.1594], ["Te", "8f", 0.0375, 0.3275, 0.6524], ["Te", "8f", 0.0836, 0.3452, 0.5083], ["Te", "8f", 0.1106, 0.1676, 0.2807], ["Te", "8f", 0.1973, 0.0111, 0.4479], ["O", "8f", 0.006, 0.4947, 0.0564], ["O", "8f", 0.0568, 0.2752, 0.182], ["O", "8f", 0.0871, 0.2217, 0.7457], ["O", "8f", 0.112, 0.2554, 0.4341], ["O", "8f", 0.125, 0.2687, 0.6415], ["O", "8f", 0.1365, 0.3125, 0.0308], ["O", "8f", 0.1646, 0.0807, 0.8602], ["O", "8f", 0.2016, 0.2295, 0.2758], ["O", "8f", 0.2388, 0.1763, 0.5533]]}}, "values": {"volume_Å3_per_atom": 15.76, "density_g_per_cm3": 5.96, "formation_energy_eV_per_atom": -1.632, "band_gap_eV": 2.93, "least_direct_gap_eV": 3.07, "magnetic_order": "none"}, "measured": ["Measured at an unlisted temperature: a = 19.535 Å, b = 4.510 Å, c = 23.302 Å and β = 112.96° (Johnston and Harrison, Journal of the American Chemical Society, 2002; COD 4114761). The relaxed volume is 6.6% smaller. In the measured cell, the relaxed fractional coordinates put every atom within 0.14 Å of its measured place."], "notes_on_the_results": {"notes": ["Relaxed BaTe₄O₉: space group C2/c, 56 atoms in the primitive cell, 15.76 Å³ per atom, 5.96 g/cm³", "Neighbours: Ba has 9 O at 2.60 to 3.18 Å [1 more O at 3.62 Å]. Te1 and Te3 have 4 O at 1.85 to 2.16 Å. Te2 has 4 O at 1.84 to 2.24 Å. Te4 has 4 O (2 at 1.91, 1 at 1.95 and 1 at 2.29 Å). O1 has 3 Te (1 at 1.98, 1 at 2.16 and 1 at 2.24 Å). O2 has 2 Te at 1.92 and 2.15 Å (120° apart) and 1 Ba at 3.15 Å. O3 and O4 have 2 Te at 1.91 to 2.07 Å (114 to 123° apart). O5 has 1 Te at 1.85 Å and 2 Ba at 2.60 and 2.72 Å. O6 has 1 Te at 1.84 Å and 1 Ba at 2.77 Å. O7 has 2 Te at 1.95 and 2.05 Å (132° apart) and 1 Ba at 2.73 Å. O8 has 1 Te at 1.85 Å and 3 Ba (1 at 2.68, 1 at 2.73 and 1 at 2.86 Å). O9 has 2 Te at 1.91 and 2.29 Å (101° apart) and 1 Ba at 3.18 Å.", "Formation energy: −1.632 eV per atom, from bcc Ba (space group Im-3m), trigonal Te (space group P3_121) and O₂ molecules.", "Magnetism: no moments survive from a start with parallel spins.", "Band gap (LDA): 2.93 eV, indirect, from the zone-boundary point k = (0.5, 0.5, −0.5) to the zone-boundary point k = (1, 0, 0). The least direct gap is 3.07 eV, at a point near k = (0.58, 0.45, −0.76). Here k is in the reciprocal axes of the conventional cell."]}, "run_times": {"this_calculation": ["The learned potential PET-MAD, first guess at the structure, which DFT may not use (56 atoms): 16 s on 4 vCPUs (AMD EPYC).", "LDA single point, 2 runs (56 atoms): 27 s (12 k-points, spin-polarised) and 31 s (60 k-points) on 16 vCPUs (Intel Xeon).", "LDA relaxation (56 atoms, 12 k-points, 9 steps): 19 s on 16 vCPUs (AMD EPYC).", "LDA single point with band energies, 3 runs (56 atoms, 12 k-points): from 34 s (bands at 40 k-points) to 57 s (bands at 36 k-points) on 16 vCPUs, summing to 2.2 min.", "Together these used 56 vCPU-minutes."]}}